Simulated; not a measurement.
{"formula": "BaNd2In2O7", "space_group": "P4_2/mnm", "property": "orbital make-up of the electronic states", "method": {"name": "r²SCAN, with Löwdin's projections of the states", "program": "our DFT code", "known_error": "In our tests on 61 crystals, our DFT code and VASP agreed within 0.05 eV on a centre and 1 point on a share nine times in ten, but another choice of orbitals often changes a share by 10 to 60% of itself, and typically moves a centre by 0.1 eV, or by 0.3 for an early metal's d and 0.7 for a metal's p."}, "notes": ["Our DFT code projects the states on free atoms' orbitals, made orthogonal by Löwdin's method, and our own script averages over energy, so counts and shares are approximate.", "A shell's centre is the mean energy of the middle 80% of its filled states, over all its element's atoms, and its marks are the means around their 10% and 90% points. Its count includes its share of the bonds, so a formally empty shell has one too.", "What a shell has below the lowest energy that is counted, as in the 2s bands of N, O and F, is left out, so its count can be short.", "Energies are from the valence-band top, and states are counted down to −12 eV, or −17 for Ba 5p and In 5s. A shell may have gaps between its marks, so its centre is a mean and needn't be a level. Weight in a distant band can pull a mark far out, and the centre too.", "The shares of the highest filled and the lowest empty state are means over any states that are degenerate with them. Those within 0.3 eV can differ, since a flatter band nearby can outweigh that state.", "The empty d shell of Ba is projected on for the shares, and not for the counts.", "The d shells of Ba and Nd are wide enough to take in part of the neighbours' states, so their weight in the filled states can be too high.", "These states are calculated without spin–orbit coupling, which would split Ba 5p and In 5p.", "The remaining notes are on the crystal's structure and ground state.", "Nd is calculated as trivalent, with its 4f electrons held in the core, so their moment and levels are left out. Its PAW file is pslibrary's, regenerated with an added f projector that was set by agreement with VASP.", "The gap in r²SCAN is usually too narrow, but the 4f levels that are left out, above all Pr's and Tb's, can really lie inside a wide gap, and make the real one narrower still."], "caution": "Some of these results are doubtful; see the notes after them.", "structure": {"cell": {"a": 5.913, "c": 20.53}, "sites": [["Ba", "4f", 0.2402, 0.2402, 0], ["Nd", "8j", 0.2219, 0.2219, 0.1852], ["In", "8j", 0.2411, 0.2411, 0.397], ["O", "4e", 0, 0, 0.0916], ["O", "4e", 0, 0, 0.3641], ["O", "4g", 0.2971, 0.7029, 0], ["O", "8h", 0, 0.5, 0.1169], ["O", "8j", 0.3194, 0.3194, 0.2887]], "relaxed_in": "r²SCAN", "starting_structure": "a calculated one from the Materials Project"}, "values": {"filled_shells": {"Ba 5p": {"electrons_per_atom": 5.9, "centre_eV": -11.0, "lower_mark_eV": -11.3, "upper_mark_eV": -10.4}, "Nd 5d": {"electrons_per_atom": 1.2, "centre_eV": -2.2, "lower_mark_eV": -4.0, "upper_mark_eV": -1.0}, "In 5s": {"electrons_per_atom": 0.5, "centre_eV": -4.98, "lower_mark_eV": -8.4, "upper_mark_eV": -2.7}, "In 5p": {"electrons_per_atom": 0.7, "centre_eV": -2.95, "lower_mark_eV": -5.5, "upper_mark_eV": -1.4}, "O 2p": {"electrons_per_atom": 5.0, "centre_eV": -1.65, "lower_mark_eV": -3.7, "upper_mark_eV": -0.5}}, "shares_within_0.3_eV_of_the_valence_band_top_percent": {"O 2p": 92, "Nd 5d": 1, "the rest": 6}, "shares_within_0.3_eV_of_the_conduction_band_bottom_percent": {"In 5s": 33, "O 2p": 12, "In 5p": 1, "Nd 5d": 1, "the rest": 53}, "shares_of_the_highest_filled_state_percent": {"O 2p": 93, "the rest": 7}, "shares_of_the_lowest_empty_state_percent": {"In 5s": 32, "O 2p": 9, "In 5p": 1, "the rest": 58}}, "ground_state": {"method": "r²SCAN", "program": "our DFT code", "energy_above_hull_meV_per_atom": 0, "magnetic_order_without_4f_moments": "none"}, "notes_on_the_results": {"notes": ["The highest energy at which Ba 5p holds most of the states is −10.67 eV, and the next band begins 4.25 eV above that.", "The rest of the states lies in shells that aren't named, such as most elements' outer s, or in no orbital, as between the atoms. At the conduction-band bottom it is so large that the named shells are a poor description. Most metals' empty p shells aren't projected on, so their neighbours' counts and shares take in part of that weight."]}, "run_times": {"this_property": ["Our DFT code, r²SCAN single point with density of states, 2 runs (48 atoms, 75 k-points, 300-point k-mesh for the density of states): 1.7 to 2.1 min each on 16 vCPUs (AMD EPYC).", "Of these, the runs added for the analysis of the shells (methods run: r²SCAN) used 27 vCPU-minutes.", "Of these, the runs added for the analysis of the band edges (methods run: r²SCAN) used 33 vCPU-minutes.", "A calculation may also rest on runs that weren't added for it."]}}